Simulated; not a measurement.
{"formula": "KBO2", "space_group": "R-3c", "property": "band gap under pressure", "method": {"name": "r²SCAN, from cells of slightly less and more volume with the shape and atoms relaxed, at 0 K", "program": "dft", "known_error": "In our tests of r²SCAN on nine mostly stiff crystals without moments, the gap's dE/d ln V was on average 1.0 eV from the measured one and its dE/dP 7 meV per GPa, though a soft crystal's error per GPa can be many times that."}, "notes": ["The remaining notes are on the crystal's structure and ground state.", "The gap in r²SCAN is typically 20 to 30% too narrow, by our tests."], "values": {"gap_slope_with_pressure_meV_per_GPa": 130, "gap_slope_with_log_volume_eV": -4.31, "least_direct_gap_slope_with_log_volume_eV": -4.31, "hydrostatic_bulk_modulus_GPa": 33.3}, "structure": {"cell": {"a": 12.755, "c": 7.241}, "sites": [["K", "18e", 0.4391, 0, 0.25], ["B", "18e", 0.1132, 0, 0.25], ["O", "18e", 0.2163, 0, 0.25], ["O", "18e", 0.8917, 0, 0.25]], "relaxed_in": "r²SCAN", "starting_structure": "a measured one from the Crystallography Open Database"}, "ground_state": {"method": "r²SCAN", "program": "dft", "energy_above_hull_meV_per_atom": 0, "band_gap_eV": 4.8, "magnetic_order": "none"}, "notes_on_the_results": {"notes": ["With 2% less and more volume (steps of 0.02 in ln V), and the shape and atoms relaxed, the pressure changes by +0.71 and −0.63 GPa, which is a bulk modulus of 33.3 GPa. Each 1% of volume changes a by 0.12% and c by 0.77%.", "The r²SCAN gap changes by +87 meV when squeezed and by −85 meV when stretched, so dE/d ln V is −4.31 eV and dE/dP is 129.6 meV per GPa.", "The gap stays direct, so the least direct gap has nearly the same slope."]}, "run_times": {"this_property": ["r²SCAN relaxation in a fixed cell, 5 runs (24 atoms, 5×5×5 k-mesh): from 7 s (1 step) to 17 s (5 steps) on 16 vCPUs (AMD EPYC), summing to 56 s.", "r²SCAN single point with band energies, 3 runs (24 atoms, bands at 13 k-points): from 11 s (3×3×3 k-mesh) to 14 s (28 k-points) on 4 vCPUs (AMD EPYC), summing to 38 s.", "Together these used 17 vCPU-minutes."]}}